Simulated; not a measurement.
{"formula": "Sr2SnO4", "space_group": "Cmce", "property": "point defect", "of": {"defect": "interstitial Sr"}, "method": {"name": "HSE06 supercell at one k-point, with the atoms held where r²SCAN left them after a search in PBEsol, and corrected for its size", "program": "VASP 6.6.1, with our DFT code for the band gap and the permittivities, and pydefect 0.10.1 for the correction", "known_error": "This sort of defect wasn't checked systematically, but donors' levels deeper than 0.1 eV were 0.3 eV from measured ones on average, and anion vacancies' 0.5 eV."}, "notes": ["Charges from +2 to 0 were calculated, in a supercell of 84 atoms whose images lie 11.6 Å apart. There, at one mean-value k-point, away from Γ, VASP relaxed six defect structures with PBEsol, and then, with r²SCAN, the best at each charge that the defect held. A relaxation stops, often at its first step in the second functional, once it is predicted to gain under 4 meV more in the first or 8 meV in the second, and that gain is counted. One that runs out of steps may have up to 50 meV left. The size correction (after Kumagai and Oba) uses a static permittivity of 11 to 28 by axis.", "VASP then ran HSE06 on three of the defect's structures and on the perfect cell, with the atoms held. Those are the states that were stable in r²SCAN or might become so, and the hybrid hasn't tested any other charge. The valence-band top is the perfect cell's highest level, moved by r²SCAN's step from its k-point to the true top, and the gap of 4.6 eV is HSE06's by our DFT code. These values leave out spin–orbit coupling, which hardly changes the ground state's gap.", "Only its likeliest places were calculated, so a lower one may have been missed. Only the nearest neighbours are listed, so longer bonds may be left out.", "The remaining notes are on the crystal's structure and ground state.", "The gap in r²SCAN is typically 20 to 30% too narrow, by our tests."], "caution": "Some of these results are doubtful; see the notes after them.", "values": {"host_band_gap_eV": 4.61, "stable_charges": [2, 1, 0], "further_charges_may_be_stable": true, "transition_levels": [{"charges": "+2/+1", "above_valence_band_eV": 4.53, "below_conduction_band_eV": 0.08, "kind": "shallow donor"}, {"charges": "+1/0", "above_valence_band_eV": 4.59, "below_conduction_band_eV": 0.02, "kind": "shallow donor"}]}, "structure": {"cell": {"a": 5.719, "b": 12.534, "c": 5.806}, "sites": [["Sr", "8f", 0, 0.1469, 0.4873], ["Sn", "4a", 0, 0, 0], ["O", "8e", 0.25, 0.4834, 0.25], ["O", "8f", 0, 0.1628, 0.0466]], "relaxed_in": "r²SCAN", "starting_structure": "a calculated one from the Materials Project"}, "ground_state": {"method": "r²SCAN", "program": "our DFT code", "energy_above_hull_meV_per_atom": 0, "magnetic_order": "none"}, "notes_on_the_results": {"notes": ["As the Fermi level rises through the gap, the defect's charge goes from +2 to +1, then 0. (+2/+1) is shallow: no deeper state of its electron was found, and a hydrogen-like model with a calculated band mass of 0.4 free-electron masses binds it by roughly 0.08 eV. (+1/0) is shallow: no deeper state of its electron was found, and a hydrogen-like model with a calculated band mass of 0.4 free-electron masses binds it by roughly 0.02 eV. No negative state was found to be stable in the gap.", "Counting from the valence-band top, the study from r²SCAN's energies, in the same gap, has (+2/+1) shallow, about 0.08 eV from the conduction-band bottom by a hydrogen-like model; (+1/0) shallow, about 0.02 eV from the conduction-band bottom by a hydrogen-like model.", "At a charge of +2, it has 6 O at 2.41 to 2.61 Å and 4 Sr at 2.93 Å, and one O atom has moved 0.8 Å towards it.", "No run was made at a negative charge, since the search stops where PBEsol shows no level of the defect's own for more electrons, so such a state isn't ruled out.", "These further numbers aren't settled. Another state at a charge of +1 isn't counted, since some of the charge is in a band. If it is counted, then by HSE06's own states, at +2 and +1, (+2/+1) lies 0.15 eV inside the conduction band. The energy of so spread an electron depends on the cell. At its one k-point, the perfect crystal's lowest empty level lies 0.53 eV above the conduction-band bottom, and the electron gains up to 0.10 eV by exchange with itself.", "A shallow level's depth isn't the hybrid's own, since the model takes its mass and permittivity from the study in r²SCAN. HSE06 often makes so wide a gap too narrow, by a few tenths of an eV or, in the widest, by over 2 eV, so levels may lie further from one edge or both than is given, and one just inside the true gap may be missed.", "Another form of this crystal is 1 meV per atom lower, so this one may be unstable to a distortion that this supercell can't hold."]}, "run_times": {"this_property": ["Our DFT code, r²SCAN single point (14 atoms, 48 k-points): 7 s on 4 vCPUs (AMD EPYC).", "Our DFT code, HSE06 single point with band energies (14 atoms, 36 k-points, bands at 1 k-point): 25 s on 16 vCPUs (AMD EPYC).", "Our DFT code, r²SCAN single point with band energies (14 atoms, 90 k-points, bands at 4 k-points): 12 s on 4 vCPUs (AMD EPYC).", "Our DFT code, r²SCAN DFPT Γ-point phonons, permittivity and Born charges with their ground state (14 atoms, 48 k-points, further k-points of its own for the field's response): 28 s on 16 vCPUs (AMD EPYC).", "pydefect, finite-size charge corrections, 12 runs: 2 to 3 s each on 4 vCPUs (AMD EPYC), summing to 30 s.", "Its runs, timed or not, include those on the perfect crystal, and the semilocal search for the defect's structures."]}}